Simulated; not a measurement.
{"formula": "PdF3", "space_group": "R-3c", "property": "orbital make-up of the electronic states", "method": {"name": "r²SCAN, with Löwdin's projections of the states", "program": "our DFT code", "known_error": "In our tests on 61 crystals, our DFT code and VASP agreed within 0.05 eV on a centre and 1 point on a share nine times in ten, but another choice of orbitals often changes a share by 10 to 60% of itself, and typically moves a centre by 0.1 eV, or by 0.3 for an early metal's d and 0.7 for a metal's p."}, "notes": ["Our DFT code projects the states on free atoms' orbitals, made orthogonal by Löwdin's method, and our own script averages over energy, so counts and shares are approximate.", "A shell's centre is the mean energy of the middle 80% of its filled states, over all its element's atoms, and its marks are the means around their 10% and 90% points. Its count includes its share of the bonds, so a formally empty shell has one too.", "What a shell has below the lowest energy that is counted, as in the 2s bands of N, O and F, is left out, so its count can be short.", "Energies are from the Fermi level, and states are counted down to −12 eV. A shell may have gaps between its marks, so its centre is a mean and needn't be a level. Weight in a distant band can pull a mark far out, and the centre too.", "Densities of states are of both spins, and are converged to about 5%, except beside narrow peaks and in dips. Those at the Fermi level are averaged over about 0.1 eV, so beside a steep edge they take in its tail.", "The rest of the states lies in shells that aren't named, such as most elements' outer s, or in no orbital, as between the atoms. Most metals' empty p shells aren't projected on, so their neighbours' counts and shares take in part of that weight.", "The remaining notes are on the crystal's structure and ground state.", "A real form can lie above another if it is made at high pressure or temperature. DFT can also misrank two forms, as r²SCAN puts rutile above anatase, and hcp Co above bcc.", "Without a U, r²SCAN can turn an insulating oxide or halide with moments into a metal.", "r²SCAN can give a metal moments that are too large, or that the real one lacks, and can choose the wrong order."], "caution": "The crystal's structure or ground state is in some doubt; see the notes after the results.", "values": {"filled_shells": {"Pd 4d": {"electrons_per_atom": 7.9, "centre_eV": -3.46, "lower_mark_eV": -6.9, "upper_mark_eV": -1.2}, "F 2p": {"electrons_per_atom": 5.5, "centre_eV": -4.55, "lower_mark_eV": -6.8, "upper_mark_eV": -2.1}}, "states_at_the_fermi_level_per_eV_per_atom": 0.15, "mean_states_per_eV_per_atom_in_ranges_from_the_fermi_level": {"−1.5 to 0 eV": 0.32, "−0.3 to 0 eV": 0.15, "0 to 0.3 eV": 0.17, "0 to 1.5 eV": 0.37}, "shares_at_the_fermi_level_percent": {"Pd 4d": 55, "F 2p": 40, "the rest": 5}, "states_at_the_fermi_level_per_eV_per_atom_of_its_element": {"Pd 4d": 0.33, "F 2p": 0.081}}, "structure": {"cell": {"a": 5.032, "c": 14.111}, "sites": [["Pd", "6b", 0, 0, 0], ["F", "18e", 0.3508, 0, 0.25]], "relaxed_in": "r²SCAN", "starting_structure": "a calculated one from the Materials Project"}, "ground_state": {"method": "r²SCAN", "program": "our DFT code", "energy_above_hull_meV_per_atom": 20, "magnetic_order": "ferromagnetic"}, "notes_on_the_results": {"notes": ["Within 1.5 eV of the Fermi level the density of states, per eV and atom and averaged over about 0.1 eV, is highest (1.06) at the lower end of that range. Within 1.5 eV of the Fermi level it is lowest (0.077) at −1.05 eV.", "The remaining notes are on the crystal's structure and ground state.", "The crystal lies 20 meV per atom above another structure of this formula, one from our own calculations in space group R-3.", "The Pd ions lie on a symmetry axis and, by a rough count from the net moment, may have their d level partly filled, and no run started from a Jahn–Teller distortion that alternates from ion to ion. So r²SCAN could have missed a gap that needs such a distortion, or an order of the orbitals or charges."]}, "run_times": {"this_property": ["Our DFT code, r²SCAN single point with density of states (8 atoms, 9×9×9 k-mesh, 16×16×16 k-mesh for the density of states, spin-polarised): 12 s on 16 vCPUs (AMD EPYC)."]}}